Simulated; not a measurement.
{"formula": "Mn2Au3Al", "space_group": "Cmmm", "property": "plasma frequency and Fermi velocity", "method": {"name": "r²SCAN", "program": "The DFT code and BoltzTraP2 26.3.1", "known_error": "In our tests on 28 metals, its plasma frequencies missed the measured ones by 13% in the median and were mostly too high, most of all in the magnets Fe and FeSn, at 1.7 and 2.6 times the measured."}, "notes": ["BoltzTraP2 interpolated the bands from 8236 irreducible k-points. The sums over the Fermi surface are at 300 K, without spin–orbit coupling, averaged over magnetic domains. The plasma frequency is Drude's, unscreened. All electrons are taken to have one mean free path λ, which isn't calculated. Correlations that make electrons heavier are left out.", "These are the figures of the magnetic order that is given, and can change much with that order.", "The remaining notes are on the crystal's structure and ground state.", "r²SCAN can give a metal moments that are too large, or that the real one lacks, and can choose the wrong order.", "r²SCAN's large moments on Mn made several metals' volumes over 5% too large in our tests."], "caution": "The crystal's structure or ground state is in some doubt; see the notes after the results.", "structure": {"cell": {"a": 4.443, "b": 13.379, "c": 6.58}, "sites": [["Mn", "2a", 0, 0, 0], ["Mn", "2d", 0, 0, 0.5], ["Mn", "4i", 0, 0.3338, 0], ["Au", "4l", 0, 0.5, 0.2518], ["Au", "8n", 0, 0.1703, 0.2621], ["Al", "4j", 0, 0.3385, 0.5]], "relaxed_in": "r²SCAN", "starting_structure": "a calculated one from the Alexandria database"}, "values": {"plasma_frequency_eV": 4.21, "rms_fermi_velocity_1e5_m_per_s": 5.76, "resistivity_times_mean_free_path_1e-16_ohm_m2": 17.3, "lowest_plasma_frequency_eV": 3.99, "highest_plasma_frequency_eV": 4.37, "resistivity_times_mean_free_path_along_best_axis_1e-16_ohm_m2": 16.6, "resistivity_times_mean_free_path_along_worst_axis_1e-16_ohm_m2": 18.8}, "ground_state": {"method": "r²SCAN", "program": "dft", "energy_above_hull_meV_per_atom": 22, "magnetic_order": "antiferromagnetic", "kind_of_order_is_decided_in_this_method": false}, "notes_on_the_results": {"notes": ["The plasma frequency is 4.37 eV along a, 4.25 along c and 3.99 along b, with a root mean square of 4.21. On their own k-mesh, these sums have 0.33 states per eV and atom at the Fermi level.", "The resistivity times λ is 16.6 × 10⁻¹⁶ Ω m² along a, 16.6 along c and 18.8 along b, with a harmonic mean of 17.3.", "The remaining notes are on the crystal's structure and ground state.", "The magnetic order is undecided, since the lowest states are too close to rank with confidence.", "In its magnetic order, a distortion strains the crystal by up to 2.4% and shifts atoms by up to 0.03 Å, which is averaged out in the structure that is given."]}, "run_times": {"this_property": ["r²SCAN single point with band energies, 62 runs (24 atoms, 240 k-points, spin-polarised): from 76 s (bands at 63 k-points) to 4.4 min (bands at 250 k-points) on 16 vCPUs, summing to 2.4 h.", "BoltzTraP2, band interpolation and Boltzmann transport, 5 runs (24 atoms): from 4 s (20 bands, 63 irreducible k-points) to 61 s (22 bands, 3,000 irreducible k-points) on 4 vCPUs (Intel Xeon), summing to 89 s.", "BoltzTraP2, band interpolation and Boltzmann transport (24 atoms, 22 bands, 8,236 irreducible k-points): 3.0 min on 32 vCPUs (Intel Xeon).", "Together these used 41 vCPU-hours."]}}